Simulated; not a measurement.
{"material": "amorphous Ga₄₅Sn₃₅Zn₂₀ oxide", "nominal_atomic_percent": {"Ga": 17.48, "O": 61.17, "Sn": 13.59, "Zn": 7.77}, "how_its_cells_were_made": "The learned potential PET-MAD-S 1.6 cooled 6 melts of about 103 atoms (starting temperature 3300 to 3600 K) at 72 to 79 K/ps, with its pressure corrected to DFT's, to 45% of their starting temperature, and then to 300 K in a few ps. VASP, in r²SCAN+rVV10 without spin, then relaxed each glass's atoms and volume at 0 K. Springs kept the hot anions from pairing. So fast a quench leaves more disorder than a real glass has, and the composition may really crystallise or unmix.", "cells": 6, "density": {"method": "The volume that VASP's r²SCAN+rVV10 gave after the learned potential's quench.", "known_error": "It was 4% from the measured density (root mean square) in 45 oxide glasses and dense films.", "g_per_cm3": 6.02}, "thermal_conductivity": {"method": "Calculated by the harmonic theory of Allen and Feldman, in r²SCAN+rVV10 without spin, by our plane-wave PAW DFT code. That relaxed each cell's atoms again at its volume, to 0.003 eV/Å, and found its force constants by perturbation theory, at 500 eV and Γ. They were interpolated to 4×4×4 wavevectors, with the long-ranged forces of the Born charges. A mode's diffusivity sums its couplings to the others by the heat flux, and we gave that sum's delta function a Gaussian's standard deviation of 1 meV, which is four spacings of the lower half of the modes. The modes have Bose–Einstein statistics, and the structure is frozen at every temperature. Anharmonicity, the long free paths of sound waves, any electrons' heat and a film's interfaces are left out.", "known_error": "It usually reads low, and it failed its check on films. For about 55 bulk oxide glasses at room temperature, it gave a median 0.8 of the measured value, and 0.65 to 1.1 for eight in ten. About a quarter of those were measured as diffusivities, which we multiplied by our own heat capacities. For 19 oxide and nitride films the median was 0.8 too, but that range was 0.5 to 1.6, and it predicted the changes between one laboratory's films no better than assuming none. In–Zn and In–Ga–Zn oxides read 0.45 to 0.75, and no oxide of Hf or Zr could be checked. Other temperatures are nearly unchecked, and the cold values can be much lower still, as Si₃N₄'s was at 100 K.", "numerical_tests": "In tests on three to fourteen oxide cells each, other k-points, a higher cutoff or HSE06 moved the value at 300 K by under 2%. Twice the atoms moved Al₂O₃'s by 2%, and SiO₂'s by −1 ± 8%. VASP's force constants, with our own sum, agreed within 3% in two cells.", "cautions": ["Some of these results are doubtful; see the notes after them."], "at_300_k_w_per_m_k": 0.889, "its_standard_error_over_the_cells": 0.01, "by_cell_at_300_k_w_per_m_k": {"1": 0.876, "2": 0.866, "3": 0.866, "4": 0.858, "5": 0.936, "6": 0.935}, "thermal_diffusivity_at_300_k_mm2_per_s": 0.338, "by_temperature_w_per_m_k": {"100 K": 0.479, "150 K": 0.643, "200 K": 0.756, "250 K": 0.834, "300 K": 0.889, "400 K": 0.957, "500 K": 0.994, "600 K": 1.02}, "notes_on_the_results": {"cautions": ["In cell 5, the Bragg reflections are near or over our limit for a glass, so there may be some crystalline order."]}}, "minimum_thermal_conductivity": {"method": "Cahill and Pohl's formula, for comparison, with the speeds of sound from Voigt's averages of VASP's r²SCAN+rVV10 elastic constants. For those a learned potential proposed how the ions follow a strain.", "known_error": "For about 75 oxides and nitrides, the value at 300 K was a median 1.0 times the measured one, and 0.7 to 1.6 for eight in ten. Such cells' Young's moduli average about a fifth under the measured ones, so the speeds are probably a tenth low.", "longitudinal_and_transverse_speeds_km_per_s": [5.4, 2.81], "at_300_k_w_per_m_k": 1.0, "at_high_temperature_w_per_m_k": 1.2}, "thermodynamics": {"method": "Our harmonic sums over the same r²SCAN+rVV10 modes of our DFT code, at constant volume.", "known_error": "They weren't checked against measurements. They leave out anharmonicity, expansion, the glass transition and the configurational entropy.", "heat_capacity_j_per_g_k": {"100 K": 0.184, "150 K": 0.274, "200 K": 0.345, "250 K": 0.398, "300 K": 0.437, "400 K": 0.487, "500 K": 0.515, "600 K": 0.533}, "vibrational_entropy_at_300_k_j_per_k_and_mole_of_atoms": 19.9, "zero_point_energy_mev_per_atom": 68.0}, "vibrations": {"method": "Our sums over the same harmonic r²SCAN+rVV10 modes and Allen–Feldman diffusivities of our DFT code, with the cells pooled. A participation ratio is 1 where all atoms share a mode's energy equally.", "known_error": "They weren't checked against measurements. In four cells of various glasses, VASP's wavenumbers agreed within about 5 cm⁻¹ (root mean square). So small a cell describes the lowest band poorly, and overstates a localised mode's participation ratio.", "columns": ["per cent of the modes", "their mean diffusivity in mm²/s", "per cent of the conductivity at 300 K", "their mean participation ratio at Γ", "per cent of the infrared intensity at Γ, by the Born charges of every cell"], "by_wavenumber_per_cm": {"0 to 50": [1.2, 1.078, 5.2, 0.17, 0.1], "50 to 100": [7.0, 0.525, 14.2, 0.28, 1.2], "100 to 150": [10.9, 0.439, 18.1, 0.33, 2.0], "150 to 200": [9.8, 0.407, 14.7, 0.39, 3.5], "200 to 250": [9.1, 0.364, 11.8, 0.42, 6.4], "250 to 300": [8.6, 0.297, 8.6, 0.41, 7.7], "300 to 350": [7.0, 0.234, 5.3, 0.38, 8.2], "350 to 400": [5.5, 0.209, 3.5, 0.3, 9.0], "400 to 450": [5.0, 0.227, 3.1, 0.25, 11.9], "450 to 500": [5.6, 0.252, 3.7, 0.25, 12.8], "500 to 550": [5.8, 0.255, 3.5, 0.25, 9.4], "550 to 600": [5.7, 0.241, 2.9, 0.26, 9.1], "600 to 650": [5.7, 0.215, 2.4, 0.22, 7.7], "650 to 700": [5.1, 0.196, 1.7, 0.18, 5.3], "700 to 750": [4.1, 0.136, 0.9, 0.13, 2.9], "750 to 800": [2.8, 0.077, 0.3, 0.07, 2.0], "800 to 850": [1.1, 0.03, 0.0, 0.03, 0.8], "850 to 900": [0.1, 0.001, 0.0, 0.02, 0.0]}}, "dielectric_response": {"method": "Perturbation theory in r²SCAN+rVV10 by our DFT code, on a shifted 2×2×2 mesh, with the ions' part from the harmonic modes at Γ. One soft mode can dominate that part in a cell, so these are medians over every cell.", "known_error": "These weren't themselves checked against measurements. In 356 oxide cells both constants were a median 2% above those of a method in VASP, whose static constant erred by about 25% against measured oxides. That one was 1.6 to 1.8 times too high for five of nine films with much La or Zr, and only 0.4 to 0.6 of the four highest measured constants, those of Nb₂O₅, SrTa₂O₆, LaLuO₃ and a bismuth borate.", "electronic_dielectric_constant": 4.08, "static_dielectric_constant": 14.1, "mean_born_charges_e": {"Ga": 3.05, "O": -2.05, "Sn": 4.06, "Zn": 2.21}}, "run_times": ["r²SCAN+rVV10 relaxation, perturbation theory with a field and Allen–Feldman sums in our DFT code, 6 runs (103 atoms): 454 to 1,058 s each on 16 vCPUs (AMD EPYC)."]}